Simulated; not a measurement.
{"material": "amorphous SiO₂/largely crystalline HfO₂ with an oxide layer of Mg, at 3.6×10¹⁴ cations/cm²", "family": "thinner and thicker dipole layers between amorphous silica and largely crystalline hafnia", "design": {"dopant": "Mg", "codopant": null, "share": 50, "cations": 4}, "added_cations_1e14_per_cm2": {"Mg": 3.63}, "method": "Learned potentials made this structure. NEP89 quenched the two films, and PET-MAD relaxed them, and then, with every mass set to 25 u, melted the middle of the stack at 5000 K, held it at 3200 K for 4.5 ps, cooled it to 1400 K in 9 ps and then to 100 K, and relaxed it. r²SCAN at 500 eV (PAW, Γ point, dipole correction) then relaxed it for up to 12 steps, towards 0.12 eV/Å. Atoms tagged 0 stayed where the potentials put them, and those tagged 2 moved as one body. The undoped stacks' and crystalline oxides' values were calculated beforehand in the DFT code, with the same PAW files. A threshold shift is the vacuum step of a blank, which is the same stack with a layer of HfO₂, less this stack's. The blank's layer has as many cations as this one. What HSE06 adds to the blank is taken from a blank with eight. No cell was tested for whether bonds still join the silica to the hafnia.", "check_against_measurements": "At this dose the method failed its check. With La, Al and Y, mean shifts from the blank were 0.165 V off, where predicting no shift gives 0.166, though the three came out in the measured order. From the stack with no layer, which wasn't the check's zero, they were 0.05 V off. The measured values were interpolated or scaled from other doses, and the other elements and quantities are unchecked at this one. Measured with Mg alone, in other stacks: −0.2 V (Ritzenthaler et al., ICICDT 2015) and −0.5 V (Sato et al., VLSI Symposium 2008), both at unknown doses.", "limits": "There is no silicon channel, gate metal or fixed charge, and the layer was put at the interface by hand. The potentials have no explicit long-range electrostatics. PET-MAD's energies favour large dipoles more than r²SCAN's do, so it probably exaggerates differences between layers. The slab's free faces can set its gap. The melt's height is fixed by an assumed volume for each oxide, which the added thickness mostly repeats.", "note": "This is one small glass. Its step scatters from glass to glass by 0.6 to 1.2 V, depending on the layer, so only the mean of many is a prediction. A state's shares are as the DFT code divides it among the atoms, and another division would give other shares.", "zero_of_the_shifts": "The blank only adds HfO₂ to HfO₂, which should shift nothing, yet its vacuum step lies 0.21 ± 0.05 V from that of the stack with no layer, for an unknown cause. So the zero of these shifts is unsure by about that much, and those from the blank were mostly more negative than the measured ones.", "threshold_shift_of_all_cells_V": {"mean": -0.235, "standard_error": 0.078, "cells": 127, "mean_from_the_stack_with_no_layer": -0.021}, "r2SCAN": {"vacuum_step_hafnia_less_silica_eV": 0.641, "slab_gap_eV": 3.49, "highest_filled_state_shares": {"O": 0.95, "Si": 0.0, "Hf": 0.05, "Mg": 0.0}, "lowest_empty_state_shares": {"O": 0.68, "Si": 0.25, "Hf": 0.0, "Mg": 0.07}, "threshold_shift_V": -1.911, "largest_force_left_eV_per_angstrom": 0.097, "dopants": {"Mg": {"effective_coordination_number": 3.75, "oxygen_bond_angstrom": 1.999, "share_of_its_oxygens_on_Si": 0.56, "share_of_its_oxygens_on_Hf": 0.69}}, "Si_O_Si_bridges": 43, "oxygens_on_one_Si": 10, "O_O_bonds": 0}, "structure_from_the_learned_potentials": {"cell_angstrom": [10.5, 10.5, 27.0], "elements": "O O Si Si O O O O O Si O O O Si Si Si O O Si O Si O O Si O Si O Si O O O O O O O Si Si O Si O Si Si Si O O O Si Si O Si O O O O Si O O Si O O O O O O Si O O O O O Si O Hf O O O O Hf Hf Hf O O O O O Hf O Hf O Hf O O O O Hf Hf O O Hf O O O Hf Hf Hf O O O O Hf O O Hf O O Hf Hf O O O O O O O O Hf O Hf O O O O Hf O O O Hf Hf O Hf O O Hf O Mg O Mg O O Mg O Mg", "tags": "01011100010100111110101100111011011000000010000101000001101110110101001122121222111121212111222212121112122211222112112212211112111212212221121211111111", "positions_angstrom": [[4.548, 9.423, 6.128], [9.971, 3.652, 9.116], [1.286, 8.733, 8.737], [0.694, 2.608, 9.537], [6.868, 1.917, 12.553], [3.098, 1.279, 10.47], [8.358, 1.677, 8.298], [8.595, 7.397, 7.591], [8.01, 4.345, 7.403], [5.323, 6.944, 9.718], [7.079, 8.586, 5.638], [0.536, 1.631, 10.792], [4.397, 6.359, 8.515], [4.321, 5.8, 7.018], [0.895, 10.255, 13.686], [6.394, 0.496, 13.215], [7.956, 8.796, 9.878], [4.608, 3.536, 10.291], [7.199, 3.478, 12.851], [0.946, 1.65, 8.28], [8.222, 7.308, 9.208], [2.76, 8.645, 8.049], [6.417, 0.67, 9.722], [1.597, 4.818, 12.724], [8.089, 6.135, 5.412], [7.242, 4.876, 6.059], [7.421, 0.101, 14.434], [3.451, 2.62, 9.645], [8.768, 7.767, 15.097], [6.336, 0.711, 5.156], [5.37, 8.565, 10.021], [3.082, 4.503, 12.118], [6.229, 2.314, 7.195], [0.218, 8.785, 13.486], [1.629, 6.266, 13.398], [0.662, 1.818, 6.669], [0.393, 9.435, 6.062], [3.767, 2.085, 8.13], [6.037, 2.273, 5.598], [2.039, 2.406, 6.093], [8.977, 3.139, 7.867], [6.831, 1.205, 8.196], [1.742, 0.482, 10.916], [0.237, 0.528, 5.763], [6.647, 10.227, 7.575], [4.456, 2.57, 5.457], [3.451, 2.866, 6.712], [6.594, 9.635, 10.37], [1.895, 8.942, 5.62], [9.301, 5.435, 11.717], [9.952, 2.892, 6.584], [6.951, 3.549, 5.086], [3.434, 4.455, 6.995], [9.718, 8.455, 5.469], [8.378, 7.651, 6.004], [2.038, 3.546, 9.606], [8.284, 4.151, 11.787], [3.227, 8.516, 6.475], [6.686, 9.894, 11.986], [0.417, 4.946, 11.426], [1.873, 0.08, 12.434], [3.613, 6.975, 6.148], [5.764, 4.249, 12.621], [4.863, 6.125, 11.034], [6.135, 9.835, 6.078], [6.806, 6.526, 9.254], [0.512, 7.299, 8.914], [7.905, 3.543, 14.325], [0.296, 9.447, 7.675], [5.799, 5.492, 6.452], [4.589, 4.611, 11.561], [1.433, 9.67, 10.047], [1.425, 0.178, 20.384], [5.259, 8.932, 19.905], [6.314, 3.7, 18.177], [0.056, 0.182, 21.857], [6.439, 7.107, 18.283], [9.262, 1.927, 21.484], [1.424, 7.178, 20.383], [9.262, 8.926, 21.487], [3.496, 2.2, 16.078], [8.598, 2.24, 17.015], [1.152, 0.155, 18.253], [4.003, 8.767, 15.948], [5.305, 7.181, 21.863], [7.328, 3.729, 16.332], [8.116, 0.177, 21.912], [4.863, 5.483, 17.764], [2.536, 1.928, 20.1], [10.41, 5.629, 17.802], [3.693, 3.725, 18.086], [1.864, 10.472, 14.939], [0.057, 7.18, 21.857], [8.116, 3.678, 21.911], [4.009, 8.926, 21.488], [6.673, 7.178, 20.389], [9.416, 10.357, 17.017], [0.009, 5.434, 19.9], [3.709, 0.194, 15.424], [7.784, 1.928, 20.101], [0.981, 8.17, 16.002], [6.742, 8.935, 16.495], [10.442, 1.719, 17.687], [1.424, 3.678, 20.383], [5.094, 8.87, 17.736], [8.116, 7.177, 21.914], [5.305, 0.18, 21.862], [7.785, 5.429, 20.1], [0.715, 2.399, 16.05], [4.861, 2.066, 17.788], [7.787, 8.927, 20.101], [5.305, 3.68, 21.863], [4.008, 5.427, 21.489], [9.321, 6.264, 13.047], [6.248, 5.515, 16.181], [4.009, 1.926, 21.49], [7.505, 0.383, 16.557], [1.084, 3.639, 13.635], [0.01, 8.932, 19.9], [5.258, 5.432, 19.906], [1.262, 7.13, 18.297], [0.056, 3.679, 21.855], [2.864, 3.679, 21.911], [3.949, 7.243, 18.05], [9.082, 6.268, 10.25], [7.655, 7.047, 16.607], [6.16, 1.951, 16.189], [6.674, 0.177, 20.39], [6.518, 0.285, 18.291], [0.775, 5.47, 16.011], [0.95, 3.732, 18.182], [2.864, 0.177, 21.912], [0.198, 8.878, 17.694], [0.009, 1.933, 19.898], [2.538, 8.928, 20.097], [9.245, 7.417, 17.828], [9.261, 5.428, 21.485], [6.673, 3.678, 20.389], [5.258, 1.933, 19.905], [2.296, 3.786, 16.484], [8.684, 5.116, 16.894], [2.863, 7.178, 21.91], [0.144, 6.99, 14.526], [2.536, 5.428, 20.099], [2.711, 7.261, 16.488], [10.061, 0.668, 13.794], [10.239, 2.52, 14.358], [4.109, 0.199, 17.526], [4.907, 0.434, 13.818], [0.466, 5.581, 9.56], [3.438, 5.42, 16.233], [8.892, 9.423, 13.987]]}, "structure_after_r2SCAN": {"cell_angstrom": [10.5, 10.5, 27.0], "elements": "O O Si Si O O O O O Si O O O Si Si Si O O Si O Si O O Si O Si O Si O O O O O O O Si Si O Si O Si Si Si O O O Si Si O Si O O O O Si O O Si O O O O O O Si O O O O O Si O Hf O O O O Hf Hf Hf O O O O O Hf O Hf O Hf O O O O Hf Hf O O Hf O O O Hf Hf Hf O O O O Hf O O Hf O O Hf Hf O O O O O O O O Hf O Hf O O O O Hf O O O Hf Hf O Hf O O Hf O Mg O Mg O O Mg O Mg", "tags": "01011100010100111110101100111011011000000010000101000001101110110101001122121222111121212111222212121112122211222112112212211112111212212221121211111111", "positions_angstrom": [[4.548, 9.423, 6.128], [9.95, 3.658, 9.105], [1.286, 8.733, 8.737], [0.664, 2.619, 9.525], [6.526, 2.025, 12.329], [3.051, 1.316, 10.48], [8.358, 1.677, 8.298], [8.595, 7.397, 7.591], [8.01, 4.345, 7.403], [5.273, 7.0, 9.714], [7.079, 8.586, 5.638], [0.487, 1.64, 10.76], [4.397, 6.359, 8.515], [4.321, 5.8, 7.018], [0.488, 10.438, 13.527], [6.051, 0.641, 13.061], [7.904, 8.821, 9.875], [4.488, 3.634, 10.318], [6.985, 3.53, 12.708], [0.946, 1.65, 8.28], [8.173, 7.335, 9.193], [2.76, 8.645, 8.049], [6.375, 0.703, 9.698], [1.413, 5.006, 12.74], [8.089, 6.135, 5.412], [7.242, 4.876, 6.059], [7.071, 0.357, 14.291], [3.409, 2.651, 9.644], [8.268, 7.935, 14.776], [6.336, 0.711, 5.156], [5.312, 8.624, 9.948], [2.893, 4.716, 12.086], [6.229, 2.314, 7.195], [-0.221, 8.993, 13.253], [1.278, 6.509, 13.238], [0.662, 1.818, 6.669], [0.393, 9.435, 6.062], [3.767, 2.085, 8.13], [6.037, 2.273, 5.598], [2.039, 2.406, 6.093], [8.977, 3.139, 7.867], [6.831, 1.205, 8.196], [1.697, 0.501, 10.913], [0.237, 0.528, 5.763], [6.647, 10.227, 7.575], [4.456, 2.57, 5.457], [3.451, 2.866, 6.712], [6.532, 9.667, 10.342], [1.895, 8.942, 5.62], [9.105, 5.396, 11.598], [9.952, 2.892, 6.584], [6.951, 3.549, 5.086], [3.434, 4.455, 6.995], [9.718, 8.455, 5.469], [8.378, 7.651, 6.004], [1.992, 3.572, 9.569], [8.077, 4.12, 11.592], [3.227, 8.516, 6.475], [6.554, 9.95, 11.952], [0.232, 4.887, 11.435], [1.715, 0.114, 12.438], [3.613, 6.975, 6.148], [5.59, 4.392, 12.622], [4.754, 6.238, 11.027], [6.135, 9.835, 6.078], [6.754, 6.57, 9.257], [0.512, 7.299, 8.914], [7.73, 3.57, 14.152], [0.296, 9.447, 7.675], [5.799, 5.492, 6.452], [4.417, 4.742, 11.567], [1.439, 9.69, 10.026], [0.838, 0.406, 20.126], [4.672, 9.16, 19.647], [5.762, 3.925, 17.91], [-0.531, 0.41, 21.599], [5.894, 7.316, 17.997], [8.675, 2.155, 21.226], [0.837, 7.406, 20.125], [8.675, 9.154, 21.229], [3.003, 2.418, 15.752], [8.034, 2.45, 16.932], [0.614, 0.376, 18.015], [3.524, 8.991, 15.654], [4.718, 7.409, 21.605], [6.834, 3.929, 16.131], [7.529, 0.405, 21.655], [4.316, 5.694, 17.478], [1.949, 2.156, 19.843], [9.882, 5.843, 17.563], [3.148, 3.94, 17.768], [1.314, 10.697, 14.872], [-0.53, 7.408, 21.6], [7.529, 3.906, 21.653], [3.422, 9.154, 21.23], [6.086, 7.406, 20.131], [8.912, 10.576, 16.743], [-0.578, 5.662, 19.642], [3.219, 0.412, 15.146], [7.197, 2.156, 19.843], [0.488, 8.394, 15.759], [6.242, 9.156, 16.244], [9.908, 1.944, 17.475], [0.837, 3.906, 20.126], [4.577, 9.088, 17.469], [7.529, 7.405, 21.656], [4.718, 0.408, 21.604], [7.198, 5.657, 19.842], [0.16, 2.593, 15.831], [4.315, 2.294, 17.513], [7.2, 9.155, 19.843], [4.718, 3.908, 21.605], [3.421, 5.655, 21.231], [8.973, 6.254, 12.889], [5.739, 5.695, 15.895], [3.422, 2.154, 21.232], [7.008, 0.612, 16.375], [1.012, 3.86, 13.772], [-0.577, 9.16, 19.643], [4.671, 5.66, 19.648], [0.708, 7.349, 18.041], [-0.531, 3.907, 21.598], [2.277, 3.907, 21.653], [3.414, 7.464, 17.765], [9.036, 6.247, 10.14], [7.13, 7.264, 16.333], [5.656, 2.171, 15.922], [6.087, 0.405, 20.132], [5.935, 0.49, 18.043], [0.201, 5.698, 15.737], [0.406, 3.962, 17.91], [2.277, 0.405, 21.654], [-0.319, 9.106, 17.447], [-0.578, 2.161, 19.641], [1.951, 9.156, 19.839], [8.716, 7.651, 17.52], [8.674, 5.656, 21.228], [6.086, 3.906, 20.131], [4.671, 2.161, 19.647], [1.753, 3.982, 16.122], [8.149, 5.329, 16.682], [2.276, 7.406, 21.653], [-0.32, 7.19, 14.334], [1.95, 5.656, 19.841], [2.227, 7.504, 16.194], [9.713, 0.925, 13.411], [9.842, 2.756, 14.113], [3.57, 0.42, 17.214], [4.535, 0.567, 13.545], [0.461, 5.586, 9.59], [2.895, 5.643, 15.93], [8.443, 9.629, 13.699]]}, "run_times": ["melt and quench of 2 cells with the learned potential PET-MAD, 64 runs (152 atoms): 2,771 to 5,399 s each on 4 vCPUs (AMD EPYC, Intel Xeon).", "r²SCAN relaxation, 128 runs (152 atoms): 72 to 537 s each on 16 vCPUs (AMD EPYC, Intel Xeon).", "HSE06 single point, 4 runs (152 atoms): 340 to 747 s each on 16 vCPUs (AMD EPYC, Intel Xeon)."]}